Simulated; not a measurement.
{"material": "amorphous La₅₅Y₁₇Ba₁₄Si₁₄ oxynitride with 44% N", "family": "amorphous high-κ oxides", "design": {"base": "La", "second": "Si", "second_percent": 14, "third": "Ba", "third_percent": 14, "fourth": "Y", "fourth_percent": 17, "nitrogen": 44}, "nominal_atomic_percent": {"Ba": 6.28, "La": 24.67, "N": 24.26, "O": 30.88, "Si": 6.28, "Y": 7.62}, "method": "One cell of this glass, which learned potentials quenched from the melt and DFT then relaxed. One cell's values scatter about the glass's. Springs kept the hot anions from pairing. So fast a quench leaves more disorder than a real glass has, and the composition may really crystallise or unmix. VASP then calculated the cells in r²SCAN+rVV10 at one k-point, without spin. A cell counts as relaxed if no force is over 0.15 eV/Å. A learned potential proposes how the ions follow a strain or a field, and directions in which it slides are pinned. That can leave one cell's modulus a fifth too high. The moduli are Voigt's averages, an upper bound. Neighbours are counted within 1.32 times the cation's usual distance to its three nearest anions, and their means are over the cations. The mean bond length averages each kind of bond's median. The formation energy is from the elements' crystals and molecules, whose runs had their own cutoff and k-meshes, with no correction. The electrons' responses are plain r²SCAN's. The spectrum is of independent electrons on a finer mesh, with the empty bands raised by HSE06's shift. Tauc's line is fitted where α is 30,000 to 200,000 per cm, and no gap is given where it ends well below the cells' lowest transitions. The index is at 633 nm, from ε∞ in a finite field, with that spectrum's dispersion.", "check_against_measurements": {"summary": "Against measurements on dense films and bulk glasses of oxides and oxynitrides, this method's mean error, and its root-mean-square error in a change, were: density 1% low and 5% (45 cases); Young's modulus 18% low and 21% (29 cases); index 1% high and 3% (34 cases); dielectric constant κ 3% low and 37% (76 cases); Tauc gap 13% low and 23% (31 cases, and 1 with no value). Over amorphous materials of all sorts, they were 1% high and 2% for 50 bond lengths, and 1% high and 13% for 53 coordination numbers. No formation energy or thermal conductivity was compared.", "properties": {"density": {"bar": "met", "least_change_taken_as_resolved": "12%"}, "Young's modulus": {"bar": "missed, with an error in a change of 21% (23% among films), against a bar of 11% and 64% for predicting no change", "least_change_taken_as_resolved": "26%"}, "refractive index": {"bar": "missed, with an error in a change of 4.1% among films, against a bar of 3.5% and 19% for predicting no change", "least_change_taken_as_resolved": "7%"}, "dielectric constant κ": {"bar": "missed, with an error in a change of 37% (45% among films), against a bar of 15% and 90% for predicting no change", "least_change_taken_as_resolved": "57%"}, "Tauc gap": {"bar": "missed, with an error in a change of 23%, against a bar of 9% and 39% for predicting no change", "least_change_taken_as_resolved": "26%"}, "mean bond length": {"bar": "missed, with an error in a change of 2.7% among films, against a bar of 2% and 22% for predicting no change", "least_change_taken_as_resolved": "4%"}, "mean coordination number": {"bar": "missed, with an error in a change of 13% (15% among films), against a bar of 10% and 69% for predicting no change", "least_change_taken_as_resolved": "17%"}}}, "known_limit": "In the comparison with measurements, five of nine films with much La or Zr had a calculated κ of 1.6 to 1.8 times the measured one, though two of LaLuO₃ had a third too little. So a rise in κ that comes from adding either may not be real.", "atoms_in_the_cell": {"Ba": 6, "La": 24, "N": 24, "O": 30, "Si": 6, "Y": 8}, "density_g_per_cm3": 5.52, "youngs_modulus_gpa": 66.992, "mean_coordination": 5.568, "mean_bond_length_angstrom": 2.453, "formation_energy_ev_per_atom": -2.512, "bulk_modulus_gpa": 58.504, "shear_modulus_gpa": 25.586, "failures": [], "structure_from_the_learned_potential": {"cubic_cell_side_angstrom": 12.121, "positions_angstrom": {"Ba": [[2.341, 5.623, 3.509], [3.226, 10.344, 3.582], [4.763, 7.975, 5.8], [6.234, 4.449, 0.368], [8.852, 6.232, 6.809], [7.695, 2.024, 5.491]], "La": [[1.311, 0.45, 1.437], [6.008, 7.187, 10.0], [1.75, 10.257, 10.965], [8.427, 8.93, 4.219], [1.538, 10.375, 7.222], [4.777, 0.779, 11.925], [10.733, 2.087, 3.109], [11.258, 3.157, 6.539], [7.73, 9.696, 7.774], [11.421, 3.981, 0.118], [1.959, 1.689, 9.629], [0.332, 5.21, 9.093], [7.755, 10.11, 11.427], [5.64, 8.337, 2.022], [12.066, 7.684, 0.413], [6.815, 11.857, 2.455], [4.213, 1.297, 6.495], [2.557, 5.207, 12.067], [4.305, 2.372, 3.068], [10.28, 5.729, 3.064], [4.867, 4.463, 8.695], [8.386, 3.434, 9.198], [9.207, 6.364, 10.749], [8.672, 1.957, 0.336]], "N": [[4.408, 5.634, 10.764], [11.3, 1.222, 0.812], [7.31, 7.638, 12.055], [11.486, 9.876, 6.678], [2.973, 9.688, 9.065], [5.996, 10.02, 3.893], [7.598, 7.156, 2.763], [1.273, 3.664, 10.723], [7.021, 0.16, 8.957], [9.0, 4.062, 11.272], [0.724, 7.532, 8.315], [0.261, 5.552, 1.773], [6.09, 2.542, 10.4], [1.54, 1.971, 6.381], [6.008, 2.475, 7.529], [9.568, 11.041, 8.728], [5.613, 0.635, 4.601], [10.872, 7.494, 4.632], [8.545, 9.524, 1.664], [11.476, 6.095, 10.942], [11.469, 9.785, 11.065], [2.518, 0.351, 11.497], [1.015, 4.81, 6.119], [4.98, 10.775, 6.55]], "O": [[9.913, 3.778, 4.897], [5.883, 10.913, 0.475], [11.441, 0.95, 5.334], [3.432, 3.5, 5.211], [2.084, 7.731, 11.477], [6.303, 9.431, 9.554], [3.816, 4.186, 1.74], [1.639, 11.664, 5.121], [10.357, 4.495, 8.187], [9.133, 7.964, 8.767], [4.375, 0.848, 9.0], [7.276, 5.506, 8.973], [7.706, 11.198, 5.735], [9.344, 1.356, 9.991], [7.344, 8.098, 6.186], [8.92, 0.72, 2.67], [4.437, 6.78, 8.077], [2.866, 3.609, 7.864], [9.083, 11.789, 12.101], [6.189, 1.944, 1.523], [9.71, 3.634, 1.911], [3.935, 7.662, 3.193], [3.68, 0.516, 2.042], [0.651, 11.858, 9.256], [9.205, 1.3, 7.415], [9.767, 7.034, 1.017], [0.351, 10.401, 2.231], [1.795, 8.657, 5.324], [10.14, 10.656, 4.094], [1.129, 1.701, 3.588]], "Si": [[5.976, 1.557, 9.005], [8.719, 0.396, 8.776], [0.98, 1.031, 5.078], [6.042, 11.158, 5.239], [2.196, 3.597, 6.339], [8.346, 7.812, 1.347]], "Y": [[10.917, 11.926, 10.629], [2.731, 7.541, 9.313], [10.215, 11.075, 1.796], [4.834, 10.792, 8.759], [0.48, 7.091, 6.158], [11.019, 9.052, 8.891], [10.117, 11.512, 6.227], [11.945, 9.483, 4.323]]}}, "structure_relaxed_by_dft": {"cubic_cell_side_angstrom": 12.076, "positions_angstrom": {"Ba": [[2.261, 5.615, 3.535], [3.192, 10.288, 3.555], [4.708, 7.92, 5.762], [6.217, 4.512, 0.355], [8.78, 6.147, 6.729], [7.658, 2.045, 5.439]], "La": [[1.342, 0.405, 1.438], [6.043, 7.155, 9.924], [1.695, 10.241, 10.92], [8.376, 8.874, 4.184], [1.552, 10.23, 7.222], [4.761, 0.818, 11.868], [10.694, 2.051, 3.086], [11.221, 3.14, 6.532], [7.709, 9.634, 7.686], [11.38, 3.961, 0.121], [1.927, 1.652, 9.575], [0.424, 5.218, 9.078], [7.8, 10.059, 11.328], [5.577, 8.291, 1.963], [12.037, 7.672, 0.479], [6.819, 11.77, 2.389], [4.176, 1.272, 6.475], [2.554, 5.184, 12.058], [4.302, 2.355, 3.06], [10.183, 5.678, 3.06], [4.847, 4.454, 8.652], [8.395, 3.436, 9.144], [9.254, 6.379, 10.668], [8.539, 2.003, 0.338]], "N": [[4.358, 5.675, 10.735], [11.288, 1.127, 0.787], [7.308, 7.596, 11.968], [11.427, 9.849, 6.635], [3.023, 9.682, 9.107], [5.946, 9.968, 3.853], [7.549, 7.088, 2.723], [1.29, 3.613, 10.671], [6.984, 0.193, 8.943], [8.993, 4.083, 11.204], [0.785, 7.659, 8.316], [0.215, 5.501, 1.819], [6.079, 2.591, 10.359], [1.549, 1.977, 6.363], [5.976, 2.488, 7.479], [9.495, 10.989, 8.709], [5.575, 0.627, 4.596], [10.774, 7.44, 4.624], [8.484, 9.48, 1.66], [11.504, 6.078, 10.925], [11.261, 9.767, 11.161], [2.51, 0.345, 11.43], [1.006, 4.819, 6.129], [4.982, 10.709, 6.549]], "O": [[9.865, 3.757, 4.901], [5.876, 10.897, 0.375], [11.414, 0.945, 5.3], [3.438, 3.534, 5.207], [2.1, 7.78, 11.494], [6.308, 9.386, 9.492], [3.801, 4.147, 1.708], [1.66, 11.601, 5.146], [10.395, 4.564, 8.176], [9.137, 7.947, 8.696], [4.362, 0.887, 8.985], [7.249, 5.47, 8.87], [7.673, 11.123, 5.672], [9.316, 1.355, 9.955], [7.291, 8.014, 6.134], [8.905, 0.694, 2.704], [4.427, 6.758, 8.023], [2.834, 3.611, 7.858], [8.956, 11.803, 0.038], [6.194, 1.958, 1.518], [9.627, 3.574, 1.897], [3.865, 7.634, 3.113], [3.708, 0.491, 2.026], [0.588, 11.695, 9.251], [9.17, 1.3, 7.376], [9.742, 7.026, 1.009], [0.386, 10.312, 2.238], [1.761, 8.528, 5.289], [10.106, 10.585, 4.048], [1.175, 1.669, 3.576]], "Si": [[5.959, 1.595, 8.969], [8.679, 0.395, 8.742], [1.003, 1.017, 5.077], [5.998, 11.098, 5.202], [2.19, 3.604, 6.323], [8.301, 7.774, 1.324]], "Y": [[10.854, 11.938, 10.693], [2.783, 7.537, 9.346], [10.204, 10.983, 1.758], [4.863, 10.79, 8.764], [0.403, 7.066, 6.191], [10.972, 9.117, 8.887], [10.069, 11.473, 6.156], [11.898, 9.41, 4.317]]}}, "run_times": ["melt and quench on the learned potential PET-MAD-S 1.6 (with VASP's single points, to correct its pressure), 6 runs (96 to 103 atoms): 5,694 to 10,127 s each on 4 vCPUs (AMD EPYC, Intel Xeon).", "r²SCAN+rVV10 relaxation in VASP, 6 runs (96 to 103 atoms): 835 to 2,239 s each on 16 vCPUs (AMD EPYC, Intel Xeon).", "r²SCAN response to a field in VASP, 4 runs (96 to 100 atoms): 2,710 to 8,497 s each on 16 vCPUs (AMD EPYC, Intel Xeon).", "r²SCAN+rVV10 force constants in VASP, 4 runs (96 to 100 atoms): 939 to 2,131 s each on 16 vCPUs (AMD EPYC, Intel Xeon).", "r²SCAN+rVV10 elastic constants in VASP, 6 runs (96 to 103 atoms): 1,386 to 2,981 s each on 16 vCPUs (AMD EPYC, Intel Xeon).", "HSE06 levels in VASP, 4 runs (96 to 100 atoms): 448 to 602 s each on 16 vCPUs (AMD EPYC, Intel Xeon).", "r²SCAN optical spectrum in VASP, 4 runs (96 to 100 atoms): 1,304 to 3,119 s each on 16 vCPUs (AMD EPYC, Intel Xeon)."]}